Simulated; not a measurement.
{"formula": "NaICl4", "space_group": "C2/c", "property": "relaxed structure and formation energy", "method": {"name": "r²SCAN+rVV10", "program": "dft", "known_error": "On layered crystals in our tests, it missed measured formation enthalpies by 0.08 eV per atom and volumes by 1.9% on average. Its competing phases and elements may have used any of our builds. Put on one zero, their energies agreed within 0.13 meV per atom in nine of ten, but about one magnetic run in fifty ended in another state."}, "notes": ["A learned potential took the relaxation's first steps, and DFT finished it. No distortion of lower symmetry was looked for, except any that an order of spins or orbitals brings, so the crystal may be unstable against one.", "The values with spin–orbit coupling rest on a further run, with no atom moved. All the others leave it out.", "The hull is built from a list of measured and predicted phases of these elements, in the same method. Most of those were relaxed by a learned potential and then loosely by DFT, which in a few left the potential's cell as it was.", "A label such as Cl1 counts that element's sites, in the structure's order.", "The formation energy is relative to bcc Na, solid I₂ and Cl₂ molecules.", "The gap of a halide in r²SCAN+rVV10 is typically 25 to 35% too narrow, by our tests.", "With spin–orbit coupling a gap in r²SCAN+rVV10 is usually too narrow, so it needn't be nearer the real one than the gap without."], "caution": "Some of these results are doubtful; see the notes after them.", "values": {"formation_energy_eV_per_atom": -0.932, "energy_above_hull_meV_per_atom": 21, "cohesive_energy_eV_per_atom": 2.24, "band_gap_eV": 2.53, "gap_is_direct": false, "least_direct_gap_eV": 2.57, "density_g_per_cm3": 2.73, "volume_Å3_per_atom": 29.53, "magnetic_order": "none", "formation_energy_with_spin_orbit_eV_per_atom": -0.933, "band_gap_with_spin_orbit_eV": 2.43, "least_direct_gap_with_spin_orbit_eV": 2.46, "dimensions_of_bonding": 2, "is_polar": false, "nearest_neighbours_Å": {"I–Cl": 2.48, "Na–Cl": 2.76}, "neighbours": {"Na": "6 Cl (2 at 2.76, 2 at 2.77 and 2 at 2.85 Å) [NaCl₆ octahedron, angles 80 to 101°]", "I": "4 Cl (2 at 2.48 and 2 at 2.58 Å) [ICl₄ square]", "Cl1": "1 I at 2.58 Å and 2 Na at 2.77 and 2.85 Å", "Cl2": "1 I at 2.48 Å and 1 Na at 2.76 Å"}, "lowest_mixture_of_other_formulas": [{"formula": "ICl3", "space_group": "P-1", "share_of_atoms": 0.667, "formation_energy_eV_per_atom": -0.355, "structure_is_from": "the Materials Project"}, {"formula": "NaCl", "space_group": "Fm-3m", "share_of_atoms": 0.333, "formation_energy_eV_per_atom": -2.147, "structure_is_from": "the Materials Project"}], "energy_above_that_mixture_meV_per_atom": 21}, "structure": {"cell": {"a": 7.676, "b": 14.011, "c": 7.493, "beta": 118.42}, "sites": [["Na", "4e", 0, 0.0673, 0.25], ["I", "4e", 0, 0.5739, 0.25], ["Cl", "8f", 0.2402, 0.0581, 0.6792], ["Cl", "8f", 0.2519, 0.1963, 0.2116]], "relaxed_in": "r²SCAN+rVV10", "before_relaxation": {"source": "a calculated one from the Open Quantum Materials Database", "space_group": "C2/c", "cell": {"a": 7.741, "b": 16.313, "c": 7.528, "beta": 115.74}, "sites": [["Na", "4e", 0, 0.0583, 0.25], ["I", "4e", 0, 0.5608, 0.25], ["Cl", "8f", 0.2401, 0.0512, 0.6672], ["Cl", "8f", 0.2475, 0.1669, 0.1768]]}}, "notes_on_the_results": {"notes": ["In a separate calculation of its elastic constants at 0 K, a strain lowered the structure's energy, so it came out mechanically unstable. These values are for it undistorted.", "The crystal's relaxation moved far from the starting structure.", "Through its 6 Cl, Na shares edges with 2 Na and 2 I, and corners with 2 I. Through its 4 Cl, I shares edges with 2 Na, and corners with 2 Na.", "The strongest bonds, judged by their lengths, form layers, and the shortest contact between those is Cl–Cl at 3.50 Å.", "Another structure of this formula, one built by analogy with a form of KICl₄, in space group P2_1/c, lies 13 meV per atom below the crystal. That structure has a formation energy of −0.945 eV per atom and 27.6 Å³ per atom, and is listed with 24 atoms in its primitive cell. On its own mesh of k-points, that structure's gap is 2.5 eV in r²SCAN+rVV10.", "No moments survive from a start with parallel spins.", "The band gap is indirect, from a point near k = (0.04, 1, 0.33) to the zone-boundary point k = (0, 1, 0). The least direct gap lies at a point near k = (0.04, 1, −0.28). Here k is in the reciprocal axes of the conventional cell."]}, "run_times": {"relaxation_and_ground_state": ["The learned potential PET-MAD, first guess at the structure, which DFT may not use (12 atoms): 15 s on 4 vCPUs (AMD EPYC).", "r²SCAN+rVV10 single point, 2 runs (12 atoms): 5 s (20 k-points) and 13 s (24 k-points, spin-polarised) on 4 vCPUs (AMD EPYC).", "r²SCAN+rVV10 relaxation, 3 runs (12 atoms): from 5 s (3×3×3 k-mesh, 2 steps) to 11 s (24 k-points, 12 steps) on 16 vCPUs (AMD EPYC), summing to 26 s.", "r²SCAN+rVV10 single point with band energies, 2 runs (12 atoms, 3×3×3 k-mesh): 6 s (bands at 35 k-points) and 9 s (bands at 86 k-points) on 16 vCPUs (AMD EPYC).", "r²SCAN+rVV10 single point with band energies (12 atoms, 3×3×3 k-mesh, bands at 15 k-points): 10 s on 4 vCPUs (AMD EPYC).", "r²SCAN+rVV10+SOC single point with band energies, 2 runs (12 atoms, 20 k-points): 10 s (with a search for the band edges over many further k-points) and 19 s (bands at 15 k-points) on 16 vCPUs.", "Together these used 22 vCPU-minutes."]}}